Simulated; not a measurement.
{"material": "amorphous Ta₀.₇La₀.₃O₂.₂ on GaN", "family": "amorphous insulators on GaN and silicon carbide", "design": {"channel": "GaN", "host": "Ta", "guest": "La", "share": 0.3, "nitrogen": 0}, "what": "one cell of amorphous Ta₀.₇La₀.₃O₂.₂", "formula": "La9Ta21O66", "method": "Quenched from the melt with the learned potential PET-MAD, which also gave the vibrations, and relaxed with its cell in r²SCAN (our DFT code). The gap with vibrations is from one snapshot, so its difference from the gap at rest is noisy. A gap is at Γ. It passes over one filled level for every 20 anions, and up to as many empty ones that are spread over fewer than ten atoms. The optical permittivity is from r²SCAN in VASP.", "check_against_measurements": {"summary": "Barriers for holes were compared with 18 photoemission values from three groups, mostly of simple oxides on GaN. A change of insulator within one group's values was 0.63 eV off, against 1.03 eV for predicting no change, but among the metal oxides alone it was hardly better than predicting no change. Barriers for electrons failed the same check (1.6 eV off, no better than no change), and oxynitrides, the interface's own dipole and the other properties are unchecked.", "properties": {"barrier for holes": {"bar": "missed, with an error in a change of 0.63 eV, where 0.5 was allowed and predicting no change gives 1.03", "least_change_taken_as_resolved": "0.65 eV"}}, "failed": {"barrier for electrons": "an error in a change of 1.63 eV, against a bar of 0.50 and 1.60 for predicting no change"}}, "known_limit": "Against 12 measured cases on GaN and SiC, ten of this method's conduction edges were within about 0.8 eV, as often high as low. MgO's was about 3 eV too low, and that of an oxide of Al and Ti 1.5 eV too high. So a change in the barrier for electrons between insulators was no better than predicting none.", "caveats": ["By our own rule, a cell is partly crystallised if its cations' strongest Bragg peak is over half a perfect crystal's. Glassy ones have 0.15 to 0.4 of it, and some lie between.", "The hybrid's gaps of these glasses can miss those of real films by about 2 eV either way. Silica's is 9.9 eV against a measured 8.9 (Afanas'ev and Stesmans, 2000), and MgO's barriers on GaN are 2.3 eV for holes and 0.1 for electrons, against a measured 1.2 and 2.8 (Supardan and colleagues, 2019)."], "quench_ps": 13.8, "partly_crystallised": false, "density_g_cm3": 6.981, "optical_permittivity_zz": 3.92, "gap_ev": {"r2scan": 3.96, "hse06": 5.025, "dielectric_dependent_pbe0": 5.841, "dielectric_dependent_pbe0_with_vibrations": 5.725}, "cations": {"La": {"anions_around": 7.556, "median_bond_angstrom": 2.514}, "Ta": {"anions_around": 5.571, "median_bond_angstrom": 1.948}}, "largest_force_left_ev_angstrom": 0.038, "structure_from_learned_potential": {"lattice_angstrom": [[11.334, 0.0, 0.0], [0.0, 11.334, 0.0], [0.0, 0.0, 11.334]], "sites_fractional": [["La", 0.3725, 0.0416, 0.4661], ["O", 0.3024, 0.4588, 0.219], ["O", 0.2667, 0.5944, 0.0407], ["O", 0.4383, 0.835, 0.4082], ["Ta", 0.8329, 0.4487, 0.12], ["Ta", 0.6021, 0.1402, 0.8723], ["Ta", 0.0409, 0.1535, 0.2467], ["Ta", 0.3439, 0.7346, 0.0408], ["O", 0.8717, 0.2134, 0.6347], ["O", 0.1962, 0.0364, 0.8728], ["O", 0.3166, 0.0416, 0.086], ["Ta", 0.3214, 0.4208, 0.0578], ["O", 0.0365, 0.5912, 0.5289], ["O", 0.1804, 0.574, 0.7437], ["O", 0.8149, 0.5871, 0.4084], ["Ta", 0.0263, 0.2391, 0.6632], ["Ta", 0.5156, 0.2956, 0.6373], ["O", 0.6673, 0.7574, 0.4551], ["La", 0.4533, 0.3676, 0.327], ["O", 0.6249, 0.6281, 0.8649], ["O", 0.2108, 0.6914, 0.3856], ["O", 0.7092, 0.5748, 0.1717], ["O", 0.9508, 0.64, 0.7487], ["O", 0.9872, 0.3796, 0.7853], ["O", 0.3768, 0.2937, 0.738], ["La", 0.0894, 0.7864, 0.8159], ["O", 0.9084, 0.8889, 0.7825], ["O", 0.5937, 0.0085, 0.462], ["Ta", 0.7278, 0.149, 0.1644], ["La", 0.8764, 0.8702, 0.1736], ["La", 0.7782, 0.1181, 0.4765], ["O", 0.4084, 0.2815, 0.1066], ["O", 0.8785, 0.9513, 0.5451], ["O", 0.9522, 0.4814, 0.2207], ["La", 0.7487, 0.4608, 0.8044], ["La", 0.4069, 0.5742, 0.7758], ["O", 0.5873, 0.1905, 0.2591], ["Ta", 0.3039, 0.1434, 0.7877], ["O", 0.6392, 0.4616, 0.3766], ["O", 0.0834, 0.1614, 0.0561], ["Ta", 0.3692, 0.6572, 0.4424], ["O", 0.3304, 0.0513, 0.6626], ["O", 0.0977, 0.988, 0.1993], ["O", 0.4321, 0.1185, 0.8906], ["O", 0.3674, 0.7462, 0.8782], ["O", 0.7255, 0.325, 0.1404], ["Ta", 0.6693, 0.6332, 0.3343], ["O", 0.4984, 0.6228, 0.3353], ["O", 0.9568, 0.1458, 0.8468], ["O", 0.7476, 0.0217, 0.2769], ["O", 0.7125, 0.0219, 0.8453], ["O", 0.3275, 0.4975, 0.4515], ["Ta", 0.0488, 0.2777, 0.9333], ["O", 0.6849, 0.7851, 0.2421], ["Ta", 0.8777, 0.0046, 0.8904], ["Ta", 0.0426, 0.5192, 0.6775], ["O", 0.4375, 0.4673, 0.9553], ["O", 0.5106, 0.7115, 0.0717], ["O", 0.1555, 0.2399, 0.7905], ["O", 0.4008, 0.682, 0.5961], ["O", 0.4325, 0.2579, 0.502], ["O", 0.0767, 0.3673, 0.5711], ["O", 0.1279, 0.2785, 0.2937], ["O", 0.8345, 0.4893, 0.6203], ["O", 0.673, 0.2834, 0.8774], ["Ta", 0.1675, 0.9932, 0.0322], ["O", 0.5597, 0.4487, 0.6879], ["Ta", 0.0446, 0.9584, 0.5093], ["La", 0.116, 0.4763, 0.3624], ["Ta", 0.1531, 0.8192, 0.2882], ["O", 0.1814, 0.3672, 0.9827], ["Ta", 0.7724, 0.4218, 0.4798], ["O", 0.0482, 0.7507, 0.1859], ["O", 0.9866, 0.0872, 0.3873], ["O", 0.8144, 0.0453, 0.0529], ["Ta", 0.5851, 0.8881, 0.3519], ["O", 0.669, 0.302, 0.5414], ["O", 0.5043, 0.9693, 0.2276], ["Ta", 0.4464, 0.1196, 0.1665], ["O", 0.0955, 0.1033, 0.5955], ["O", 0.8916, 0.2007, 0.2045], ["O", 0.0003, 0.93, 0.9867], ["O", 0.8026, 0.5499, 0.9846], ["O", 0.8717, 0.323, 0.4093], ["O", 0.5719, 0.1527, 0.7017], ["La", 0.8768, 0.7355, 0.5581], ["O", 0.2023, 0.8359, 0.9958], ["O", 0.9967, 0.8363, 0.3885], ["Ta", 0.6681, 0.6714, 0.0167], ["O", 0.2933, 0.8091, 0.1943], ["O", 0.193, 0.947, 0.412], ["O", 0.3592, 0.1592, 0.2984], ["O", 0.0808, 0.8413, 0.6199], ["O", 0.764, 0.7987, 0.0072], ["O", 0.5965, 0.1182, 0.0487], ["O", 0.9257, 0.3558, 0.0066]]}, "structure_after_r2scan": {"lattice_angstrom": [[11.01, -0.201, 0.244], [-0.201, 11.159, -0.144], [0.244, -0.144, 11.833]], "sites_fractional": [["La", 0.3636, 0.0445, 0.494], ["O", 0.297, 0.4693, 0.205], ["O", 0.265, 0.5777, 0.0119], ["O", 0.4319, 0.8304, 0.4039], ["Ta", 0.8446, 0.4457, 0.0908], ["Ta", 0.6046, 0.1639, 0.8923], ["Ta", 0.0388, 0.1536, 0.2587], ["Ta", 0.3404, 0.7253, 0.0292], ["O", 0.89, 0.1991, 0.623], ["O", 0.1792, 0.0764, 0.9093], ["O", 0.3137, 0.0407, 0.0931], ["Ta", 0.3296, 0.4046, 0.0574], ["O", 0.0301, 0.5982, 0.5171], ["O", 0.1875, 0.5973, 0.7346], ["O", 0.8188, 0.5927, 0.3815], ["Ta", 0.0441, 0.2523, 0.6398], ["Ta", 0.5227, 0.2987, 0.6401], ["O", 0.6721, 0.7632, 0.4249], ["La", 0.4294, 0.3644, 0.3312], ["O", 0.6287, 0.6294, 0.8728], ["O", 0.2127, 0.6949, 0.3812], ["O", 0.7044, 0.5582, 0.1534], ["O", 0.9461, 0.6372, 0.7297], ["O", 0.9695, 0.3988, 0.7312], ["O", 0.3659, 0.3185, 0.7362], ["La", 0.0857, 0.7889, 0.8057], ["O", 0.8958, 0.8732, 0.7939], ["O", 0.5817, 0.0095, 0.4632], ["Ta", 0.7257, 0.1466, 0.1764], ["La", 0.8769, 0.8632, 0.1866], ["La", 0.7804, 0.1164, 0.473], ["O", 0.4107, 0.2788, 0.134], ["O", 0.8755, 0.9526, 0.5527], ["O", 0.9542, 0.4772, 0.1948], ["La", 0.7683, 0.4796, 0.7898], ["La", 0.4069, 0.5647, 0.7831], ["O", 0.5896, 0.1895, 0.2695], ["Ta", 0.3, 0.177, 0.8085], ["O", 0.6447, 0.446, 0.355], ["O", 0.0646, 0.1533, 0.0855], ["Ta", 0.3689, 0.6578, 0.4455], ["O", 0.3297, 0.0679, 0.6985], ["O", 0.0923, 0.9814, 0.2071], ["O", 0.4285, 0.1627, 0.9064], ["O", 0.391, 0.7425, 0.8791], ["O", 0.7496, 0.3077, 0.1205], ["Ta", 0.6701, 0.6236, 0.3112], ["O", 0.498, 0.6078, 0.3413], ["O", 0.9326, 0.1179, 0.8896], ["O", 0.7408, 0.0008, 0.2927], ["O", 0.6967, 0.0261, 0.8654], ["O", 0.3067, 0.497, 0.439], ["Ta", 0.0502, 0.2304, 0.9431], ["O", 0.6781, 0.7697, 0.219], ["Ta", 0.845, 0.9639, 0.9161], ["Ta", 0.0586, 0.5296, 0.6563], ["O", 0.4546, 0.4504, 0.9618], ["O", 0.5051, 0.7002, 0.0704], ["O", 0.125, 0.2375, 0.7831], ["O", 0.4039, 0.6651, 0.5931], ["O", 0.432, 0.257, 0.5138], ["O", 0.1141, 0.3828, 0.5589], ["O", 0.1362, 0.2796, 0.2965], ["O", 0.7791, 0.5339, 0.595], ["O", 0.6951, 0.3019, 0.8903], ["Ta", 0.1597, 0.9826, 0.0434], ["O", 0.5664, 0.4517, 0.6943], ["Ta", 0.0459, 0.963, 0.512], ["La", 0.1015, 0.4859, 0.3492], ["Ta", 0.1552, 0.8178, 0.291], ["O", 0.2159, 0.3123, 0.9676], ["Ta", 0.7694, 0.4348, 0.4656], ["O", 0.0401, 0.7375, 0.2046], ["O", 0.9915, 0.086, 0.3975], ["O", 0.8062, 0.0319, 0.079], ["Ta", 0.5888, 0.8924, 0.3463], ["O", 0.675, 0.3042, 0.5376], ["O", 0.5105, 0.9612, 0.2198], ["Ta", 0.4416, 0.1097, 0.1794], ["O", 0.1253, 0.1143, 0.5753], ["O", 0.8773, 0.1976, 0.25], ["O", 0.9955, 0.9154, 0.9979], ["O", 0.8186, 0.5629, 0.9744], ["O", 0.9063, 0.3579, 0.4269], ["O", 0.5766, 0.1735, 0.7234], ["La", 0.8649, 0.7331, 0.5469], ["O", 0.2114, 0.8386, 0.975], ["O", 0.9957, 0.8367, 0.397], ["Ta", 0.6699, 0.6708, 0.0167], ["O", 0.2811, 0.8081, 0.1754], ["O", 0.197, 0.9459, 0.4096], ["O", 0.3572, 0.1408, 0.3149], ["O", 0.0891, 0.8576, 0.6234], ["O", 0.7633, 0.8128, 0.9981], ["O", 0.5926, 0.1297, 0.0579], ["O", 0.9549, 0.3598, 0.9819]]}, "run_times": ["r²SCAN and HSE06 on the channel's crystal in our DFT code (4 atoms): 11 s on 16 vCPUs (Intel Xeon).", "melt, quench and vibrations of the glass with PET-MAD, 6 runs (96 atoms): 793 to 2,011 s each on 4 vCPUs (AMD EPYC, Intel Xeon).", "r²SCAN relaxation of the glass in our DFT code, 6 runs (96 atoms): 142 to 574 s each on 16 vCPUs (AMD EPYC, Intel Xeon).", "levels of the glass in our DFT code, once with HSE06 and twice with dielectric-dependent PBE0, 6 runs (96 atoms): 222 to 411 s each on 16 vCPUs (AMD EPYC, Intel Xeon).", "melt and quench of the insulator on the channel with PET-MAD, 10 runs (273 atoms): 825 to 3,302 s each on 16 vCPUs (AMD EPYC, Intel Xeon).", "r²SCAN relaxation of the stack in our DFT code, 10 runs (363 atoms): 360 to 1,024 s each on 16 vCPUs (AMD EPYC, Intel Xeon)."]}